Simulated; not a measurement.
{"formula": "Cu2ZnSiSe2S2", "space_group": "Fmm2", "property": "band gap", "method": {"name": "HSE06, without phonons or spin–orbit coupling, but for the values that name the coupling", "program": "dft", "known_error": "In our tests on 80 compounds of Cu or Ag, HSE06 missed the measured gap by 0.35 eV on average, and was usually too narrow."}, "structure": {"cell": {"a": 7.534, "b": 7.653, "c": 10.79}, "sites": [["Cu", "8b", 0.25, 0.25, 0], ["Zn", "4a", 0, 0, 0.23], ["Si", "4a", 0, 0, 0.7315], ["Se", "8c", 0, 0.2376, 0.8604], ["S", "8d", 0.232, 0, 0.6123]], "relaxed_in": "r²SCAN", "starting_structure": "a calculated one from the Open Quantum Materials Database"}, "values": {"band_gap_eV": 1.99, "gap_type": "direct", "valence_top_at": "Γ", "conduction_bottom_at": "Γ", "least_direct_gap_eV": 1.99, "band_gap_with_spin_orbit_eV": 1.98}, "ground_state": {"method": "r²SCAN", "program": "dft", "energy_above_hull_meV_per_atom": 14, "band_gap_eV": 1.21, "magnetic_order": "none"}, "notes_on_the_results": {"notes": ["The gap with spin–orbit coupling is HSE06's, less the 0.01 eV that the coupling takes from the gap in r²SCAN on this structure."]}, "run_times": {"this_property": ["HSE06 single point with band energies (8 atoms, 5×5×5 k-mesh, bands at 3 k-points): 62 s on 16 vCPUs (AMD EPYC).", "r²SCAN+SOC single point with band energies (8 atoms, 75 k-points, with a search for the band edges): 54 s on 16 vCPUs (AMD EPYC).", "Together these used 31 vCPU-minutes.", "Of these, the runs added for a study of the band edges with spin–orbit coupling used 14 vCPU-minutes."]}}